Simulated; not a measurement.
{"subject": "2H-WS₂ with Si on 2.08% of the S sites (7.7×10²⁰ cm⁻³)", "series": ["Dopants on 2.08% of the S sites of 2H-WS₂ (7.7×10²⁰ cm⁻³)", "Si on S in 2H-WS₂"], "host": {"name": "2H-WS₂", "space_group": "P6_3/mmc", "conventional_vectors_ang": {"a": [3.17, 0.0, 0.0], "b": [-1.585, 2.746, 0.0], "c": [0.0, 0.0, 12.494]}, "about": "Its lattice was relaxed beforehand in our DFT code, with r²SCAN+rVV10. It's the bulk layered crystal, and not a monolayer. Where the cell has several layers, only one holds a dopant.", "conduction_edge_at": "0.53 of the way from Γ to K", "valence_edge_at": "Γ"}, "cell": {"about": "One neutral dopant in a periodic cell with the undoped lattice, so the dopants form an ordered array, all of them substitutional, with no pairs, clusters or compensating defects. It doesn't show whether so much can be dissolved, or how much of it would be active in a real sample. In particular, one neutral dopant can't form a negative DX centre by taking another's electron.", "formula": "W24S47Si", "nearest_dopants_apart_ang": 11.0, "vectors_ang": [[0.0, -10.983, 0.0], [-9.511, -5.491, 0.0], [0.0, 0.0, -12.494]]}, "structure": {"method": "r²SCAN+rVV10 in VASP 6.6.1 (our patched build), on a k-mesh of 3×3×3, through Γ, with our own optimiser. PBEsol first relaxed 6 starts with no symmetry in a cell of 72 atoms: the dopant on its site, with its neighbours moved out or in, with a bond broken in either of two ways, and shaken. r²SCAN+rVV10 then relaxed the lowest few there, each with the symmetry that it nearly had, and the best once more with no symmetry and a bond stretched. A form with less symmetry is taken only if it's lower by about 0.03 eV. In r²SCAN+rVV10, a dopant whose valence differs from the replaced atom's began with a moment, and unless one is given lost it, or was lower without it. A hybrid's own relaxation, which wasn't run, might trap a carrier that this leaves free.", "site": "S site, beside 3 W", "point_group": "3m", "keeps_the_site's_symmetry": true, "dopant's_move_ang": 0.01, "bonds_ang": ["W 2.423", "W 2.423", "W 2.423"], "the_replaced_atom's_bonds_ang": ["W 2.409", "W 2.409", "W 2.409"], "atoms_near_the_dopant_ang": ["Si 0.000 0.000 0.000", "W 0.000 1.877 1.533", "W -1.625 -0.938 1.533", "W 1.625 -0.938 1.533", "S 0.000 0.000 3.061", "S -1.589 -2.772 -0.016", "S 3.195 0.010 -0.016", "S 1.589 -2.772 -0.016", "S -1.606 2.762 -0.016", "S -3.195 0.010 -0.016", "S 1.606 2.762 -0.016", "S 0.000 1.816 -3.075", "S -1.573 -0.908 -3.075", "S 1.573 -0.908 -3.075", "W 3.186 1.839 1.549", "W 0.000 -3.679 1.549", "W -3.186 1.840 1.549"]}, "lattice_strain": {"method": "r²SCAN+rVV10 in VASP 6.6.1 (our patched build): the doped cell's stress, less the undoped cell's and corrected for the plane waves' cutoff and the forces left on its atoms, over the host's stiffness. This is the strain that would free the cell, to first order, averaged over the dopant's orientations. It includes the free carriers' own effect. The bands below are at the undoped lattice, and the gap's further change is the undoped host's under this strain, in r²SCAN+rVV10.", "known_error": "Against measured lattices, for 17 dopants in Si, Ge, diamond, GaAs, GaSb and two oxides, the median error in the strain over the dopants' density was 0.25 Å³, or 9%, with every sign right, which passed our check. In those oxides, Nb's in SrTiO₃ was 1% too large, and Sn's in In₂O₃ 37% too small. It has no layered host.", "mean_linear_strain_percent": -0.151, "by_axis_percent": {"across c": 0.272, "along c": -0.997}, "linear_strain_over_the_dopants'_density_ang3": -1.97, "gap's_further_change_eV": -0.055}, "bands": {"method": "Each method is a self-consistent run in VASP 6.6.1 (our patched build) on the structure above, with a Gaussian smearing of 0.08 eV and no spin–orbit coupling. Our own script unfolds its orbitals by projecting them on the host's Bloch states. A doped cell's band edge is where most of the weight of the host's edge state has gone, so the dopant's own states may lie in the gap beyond it. Where the dopant splits degenerate states, an edge or valley is the mean of those that fold onto one k-point of the cell. Changes are from the same cell with no dopant, and an edge's own shift is against the mean potential at the cores of the host's atoms beyond the dopant's neighbours. A share on an atom is that of the weight within all the atoms' spheres. Carriers count as free where over half of their orbital (or 35%, if that gives a whole number of them) lies on the host's few states nearest the edge, or nearly all on its nearest dozen, and the edge itself holds some. Two filled orbitals that share one such state evenly count as one. The plane waves reach 330 eV, with the PAW files S_GW, Si_GW and W_sv. Levels are from the doped cell's valence edge, and their ranges are over the k-points that were run. The dopant's own are the states with over a quarter of their weight on it, within the energies that were looked at. For these levels, an edge that isn't well defined is taken as the undoped cell's, aligned by the potential at the cores, or, in a cell with no free carriers or partly filled band, as its lowest empty level, if that is higher.", "known_error": "Which of a dopant's carriers are bound, and its own levels, weren't checked against measurements, and one dopant in a cell can't be a mixture of charge states. Mo on 6.25% of In₂O₃'s In sites has no free electrons here in HSE06, though measured Mo-doped films have 2 to 5×10²⁰ cm⁻³. In our tests on F in ZnO and Al in Si, a cutoff of 620 eV with finer grids moved the meta-GGAs' change of gap, Fermi level and mass by at most 1%. For Al in 54 atoms of Si, a finer k-mesh moved HSE06's by 3%, 1% and under 1%. The array's shape matters. For 147 dopants in two shapes of cell, scaled to one concentration, r²SCAN's change of gap differed by a median of 0.012 eV (28% of it), and for one in ten by over 0.04 eV, or more than its own size.", "HSE06, a screened hybrid": {"k_mesh": "2×2×2, shifted off Γ", "spin": "It was run without spin.", "outcome": "It gives no free carriers.", "undoped_gap_eV": 1.576, "conduction_edge": {"shift_eV": 0.017, "weight_kept_percent": 96, "on_the_dopant_percent": 0.2}, "valence_edge": {"note": "It isn't well defined, since the dopant spreads its weight over levels that lie well apart.", "split_between": [{"shift_eV": -0.241, "weight_percent": 58}, {"shift_eV": 0.602, "weight_percent": 40}]}, "gap_between_the_cell's_filled_and_empty_bands_at_the_k_points_run_eV": 0.613, "next_valleys": [{"band": "conduction", "at": "0.25 of the way from K to H", "from_the_edge_when_undoped_eV": 0.122, "change_eV": 0.024}], "valence_band_at_the_level_that_one_hole_for_each_dopant_would_reach": {"slope_over_the_undoped_band's": 0.71, "at_each_pair_of_k_points": [0.71, 0.71], "with_only_the_seven_nearest_put_down_to_the_array": 0.66, "with_the_array's_own_slowing": 0.55, "weight_kept_percent": 64, "on_the_dopant_percent": 4.2, "mostly_in_its_shell": "p", "on_the_replaced_atom_when_undoped_percent": 0.7}, "impurity_bands_in_the_gap": [{"mean_eV": 0.42, "range_eV": [0.37, 0.6], "filled_percent": 0, "on_the_dopant_percent": 25, "on_its_neighbours_percent": 23, "can_hold_electrons": 2}], "energies_looked_at_eV": [-1.5, 3.0]}, "r²SCAN, a meta-GGA": {"k_mesh": "5×5×5, through Γ", "spin": "It was run without spin.", "outcome": "It gives no free carriers.", "undoped_gap_eV": 1.149, "conduction_edge": {"shift_eV": 0.018, "weight_kept_percent": 96, "on_the_dopant_percent": 0.2}, "valence_edge": {"note": "It isn't well defined, since the dopant spreads its weight over levels that lie well apart.", "split_between": [{"shift_eV": -0.272, "weight_percent": 44}, {"shift_eV": 0.34, "weight_percent": 54}]}, "gap_between_the_cell's_filled_and_empty_bands_at_the_k_points_run_eV": 0.325, "next_valleys": [{"band": "conduction", "at": "0.25 of the way from K to H", "from_the_edge_when_undoped_eV": 0.168, "change_eV": 0.022}], "impurity_bands_in_the_gap": [{"mean_eV": 0.14, "range_eV": [0.05, 0.34], "filled_percent": 0, "on_the_dopant_percent": 22, "on_its_neighbours_percent": 22, "can_hold_electrons": 2}], "energies_looked_at_eV": [-1.5, 2.4]}, "TASK, a meta-GGA made for band gaps": {"k_mesh": "5×5×5, through Γ", "spin": "It was run without spin.", "outcome": "It gives no free carriers.", "undoped_gap_eV": 1.374, "conduction_edge": {"shift_eV": 0.009, "weight_kept_percent": 94, "on_the_dopant_percent": 0.2}, "valence_edge": {"note": "It isn't well defined, since the dopant spreads its weight over levels that lie well apart.", "split_between": [{"shift_eV": -0.272, "weight_percent": 46}, {"shift_eV": 0.395, "weight_percent": 51}]}, "gap_between_the_cell's_filled_and_empty_bands_at_the_k_points_run_eV": 0.382, "next_valleys": [{"band": "conduction", "at": "0.25 of the way from K to H", "from_the_edge_when_undoped_eV": 0.022, "change_eV": 0.036}], "impurity_bands_in_the_gap": [{"mean_eV": 0.19, "range_eV": [0.11, 0.39], "filled_percent": 0, "on_the_dopant_percent": 23, "on_its_neighbours_percent": 22, "can_hold_electrons": 2}], "energies_looked_at_eV": [-1.5, 2.6]}, "LAK, a meta-GGA made for gaps and bonding": {"k_mesh": "5×5×5, through Γ", "spin": "It was run without spin.", "outcome": "It gives no free carriers.", "undoped_gap_eV": 1.193, "conduction_edge": {"shift_eV": 0.02, "weight_kept_percent": 96, "on_the_dopant_percent": 0.2}, "valence_edge": {"note": "It isn't well defined, since the dopant spreads its weight over levels that lie well apart.", "split_between": [{"shift_eV": -0.289, "weight_percent": 43}, {"shift_eV": 0.355, "weight_percent": 55}]}, "gap_between_the_cell's_filled_and_empty_bands_at_the_k_points_run_eV": 0.352, "next_valleys": [{"band": "conduction", "at": "0.25 of the way from K to H", "from_the_edge_when_undoped_eV": 0.163, "change_eV": 0.027}], "impurity_bands_in_the_gap": [{"mean_eV": 0.15, "range_eV": [0.06, 0.35], "filled_percent": 0, "on_the_dopant_percent": 22, "on_its_neighbours_percent": 22, "can_hold_electrons": 2}], "energies_looked_at_eV": [-1.5, 2.5]}, "agreement": "The methods agree on the number of free carriers."}, "run_times": ["PBEsol relaxation of a doped cell in VASP, 6 runs (72 atoms): 405 to 881 s each on 8 vCPUs (AMD EPYC, Intel Xeon).", "r²SCAN+rVV10 relaxation of a doped cell in VASP, 2 runs (72 atoms): 1,740 to 2,222 s each on 32 vCPUs (AMD EPYC).", "r²SCAN bands of the doped cell in VASP (72 atoms): 755 s on 32 vCPUs (Intel Xeon).", "r²SCAN+rVV10 stress of the doped cell in VASP (72 atoms): 1,542 s on 32 vCPUs (AMD EPYC).", "r²SCAN+rVV10 stress of the undoped cell in VASP (72 atoms): 1,370 s on 32 vCPUs (AMD EPYC).", "r²SCAN bands of the undoped cell in VASP (72 atoms): 874 s on 32 vCPUs (Intel Xeon).", "TASK bands of the doped cell in VASP (72 atoms): 1,543 s on 32 vCPUs (AMD EPYC).", "TASK bands of the undoped cell in VASP (72 atoms): 1,032 s on 32 vCPUs (Intel Xeon).", "LAK bands of the doped cell in VASP (72 atoms): 1,034 s on 32 vCPUs (Intel Xeon).", "LAK bands of the undoped cell in VASP (72 atoms): 724 s on 32 vCPUs (Intel Xeon).", "HSE06 bands of the doped cell in VASP (72 atoms): 6,234 s on 32 vCPUs (AMD EPYC).", "HSE06 bands of the undoped cell in VASP (72 atoms): 6,342 s on 32 vCPUs (Intel Xeon)."]}